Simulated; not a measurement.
{"formula": "La4Si7", "space_group": "C2/m", "property": "electric field gradients and quadrupole couplings", "method": {"name": "r²SCAN", "program": "dft", "known_error": "In our tests on 74 crystals, 83 quadrupole couplings of various elements lay typically 10% from the measured ones, and within 25% four times in five, though small ones can be far off."}, "notes": ["The gradients are for atoms at rest. Vzz is the tensor's principal value of largest size. A coupling is the size of eQVzz/h, for the isotope's tabulated quadrupole moment Q (Stone, IAEA, INDC(NDS)-0833, 2021). A site's number counts its element's sites in the structure's order."], "caution": "Some of these results are doubtful; see the notes after them.", "values": {"sites": {"La1": {"Vzz_1e21_V_per_m2": -2.5, "asymmetry": 0.32, "Vzz_axis": "at 44° to its shortest bond (to Si)", "isotope": "139La", "quadrupole_coupling_size_MHz": 12.5, "highest_NQR_line_MHz": 2.64}, "La2": {"Vzz_1e21_V_per_m2": -1.37, "asymmetry": 0.47, "Vzz_axis": "at 44° to its shortest bond (to Si)", "isotope": "139La", "quadrupole_coupling_size_MHz": 6.81, "highest_NQR_line_MHz": 1.43}, "La3": {"Vzz_1e21_V_per_m2": 6.9, "asymmetry": 0.48, "Vzz_axis": "at 32° to its shortest bond (to Si)", "isotope": "139La", "quadrupole_coupling_size_MHz": 34.4, "highest_NQR_line_MHz": 7.19}, "Si1": {"Vzz_1e21_V_per_m2": -3.31, "asymmetry": 0.86}, "Si2": {"Vzz_1e21_V_per_m2": -2.89, "asymmetry": 0.64}, "Si3": {"Vzz_1e21_V_per_m2": -2.93, "asymmetry": 0.99}, "Si4": {"Vzz_1e21_V_per_m2": -3.32, "asymmetry": 0.4}, "Si5": {"Vzz_1e21_V_per_m2": -3.36, "asymmetry": 0.87}}}, "structure": {"cell": {"a": 8.727, "b": 8.434, "c": 13.946, "beta": 91.57}, "sites": [["La", "4i", 0.1298, 0, 0.1252], ["La", "4i", 0.3706, 0, 0.8751], ["La", "8j", 0.139, 0.2461, 0.3702], ["Si", "4i", 0.113, 0, 0.7114], ["Si", "4i", 0.1241, 0, 0.5424], ["Si", "4i", 0.3877, 0, 0.2991], ["Si", "8j", 0.118, 0.2555, 0.7912], ["Si", "8j", 0.1232, 0.2488, 0.9603]], "relaxed_in": "r²SCAN", "starting_structure": "a guess, made by putting other elements into another crystal's structure, and relaxing or resizing it with learned potentials"}, "ground_state": {"method": "r²SCAN", "program": "dft", "energy_above_hull_meV_per_atom": 21, "magnetic_order": "none"}, "notes_on_the_results": {"notes": ["At La1, a coarser mesh of k-points changes the gradient by 6%.", "At La2, a coarser mesh of k-points changes the gradient by 11%.", "At Si1, Si2, Si3, Si4 and Si5, a coarser mesh of k-points may change the gradient by up to a quarter, or by 0.04 × 10²¹ V/m² where it is small.", "Where the asymmetry is near 1, Vzz's sign and axis say little.", "The remaining notes are on the crystal's structure and ground state.", "Another structure of this formula, one built by analogy with a form of La₄Ge₇, in space group C222_1, lies 19 meV per atom below the crystal."]}, "run_times": {"this_property": ["r²SCAN single point with electric field gradients, 2 runs (22 atoms): 17 s (180 k-points) and 32 s (384 k-points) on 16 vCPUs (AMD EPYC)."]}}